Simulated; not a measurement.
{"series": "Interstitial Cl at the perfect screw dislocation (glide set) in diamond-cubic elements", "what_changes": "the host", "about": "These values are gathered from the members' own records, and the series may have further members that aren't given here. A pair of members is compared in the methods that have both. The methods disagree on it if two put it in opposite orders, each by more than any stated margin, and it's otherwise too close to tell if one is within that margin. Signs are counted likewise. A percentage is null where the mean size is within the margin. Agreement between methods doesn't show that they're right.", "quantities": [{"quantity": "the binding energy at the best place found, with the Fermi level at mid-gap unless a note says otherwise, in eV (positive for attraction)", "methods_and_checks": ["Plane-wave PAW DFT, on periodic arrays of dislocations 1 to 4 nm apart. r²SCAN relaxed the structures, and the other methods are single points. This kind of calculation missed its small check against measurements. In Si, r²SCAN binds neutral O 44% and neutral B 90% more strongly than measured, and neutral Au 53% more weakly, though measurements average over sites. A weaker check of sites, mostly against images of nitride alloys, passed with 9 of 10: in eight cases in GaN, AlN and diamond (four from one experiment) r²SCAN puts the solute on the observed side of the core, as its size alone would, and in GaN it picks the dislocation that gathers more Al, but not the one that gathers more Mg. Binding energies in other hosts, and the charge levels, are unchecked."], "members": [{"member": "Si", "note": "Its charge is +1 at the core and +1 in the perfect crystal.", "r²SCAN": 2.78, "HSE06": 2.73, "dielectric-dependent r²SCAN hybrid": 2.83}, {"member": "Ge", "note": "Its charge is +1 at the core and +1 in the perfect crystal. Its Fermi level is 48% of the way up the gap. In r²SCAN the clean cell would itself take up charge at that Fermi level, so the neutral line isn't the true reference there. Its record lists other doubts.", "r²SCAN": 2.5, "HSE06": 2.49, "dielectric-dependent r²SCAN hybrid": 2.54}], "agreement": {"margin": 0.03, "all methods": {"on_each_member's_sign": {"agree": 2, "disagree": 0}, "on_each_pair's_order": {"agree": 1, "disagree": 0}}, "HSE06 against r²SCAN": {"on_each_member's_sign": {"agree": 2, "disagree": 0}, "on_each_pair's_order": {"agree": 1, "disagree": 0}, "mean_difference": -0.03, "mean_absolute_difference_as_percent_of_the_mean_size": 1.1, "mean_absolute_difference_in_changes_between_members_as_percent_of_their_mean_size": 14.3}, "dielectric-dependent r²SCAN hybrid against r²SCAN": {"on_each_member's_sign": {"agree": 2, "disagree": 0}, "on_each_pair's_order": {"agree": 1, "disagree": 0}, "mean_difference": 0.045, "mean_absolute_difference_as_percent_of_the_mean_size": 1.7, "mean_absolute_difference_in_changes_between_members_as_percent_of_their_mean_size": 3.6}}}]}